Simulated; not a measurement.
{"formula": "W2NiP3", "space_group": "C2/m", "property": "pair of antisites", "of": {"defect": "Ni and W on each other's sites", "charge": 0}, "method": {"name": "r²SCAN supercell, relaxed in a fixed cell", "program": "dft", "known_error": "It wasn't checked against measurement; in our tests larger cells changed it by up to 0.52 eV, and may change it by more where the two atoms aren't neighbours or leave their sites."}, "notes": ["An element's sites are numbered in the order in which the structure lists them.", "The values leave out spin–orbit coupling."], "structure": {"cell": {"a": 12.579, "b": 3.268, "c": 8.471, "beta": 105.17}, "sites": [["W", "4i", 0.1747, 0, 0.8753], ["W", "4i", 0.3226, 0, 0.6314], ["Ni", "2a", 0, 0, 0], ["Ni", "2d", 0, 0.5, 0.5], ["P", "4i", 0.0193, 0, 0.3102], ["P", "4i", 0.3185, 0, 0.3448], ["P", "4i", 0.3746, 0, 0.9368]], "relaxed_in": "r²SCAN", "starting_structure": "a calculated one from the Materials Project"}, "values": {"energy_to_exchange_two_nearby_atoms_eV": null}, "ground_state": {"method": "r²SCAN", "program": "dft", "energy_above_hull_meV_per_atom": 45, "magnetic_order": "none"}, "notes_on_the_results": {"notes": ["Its energy isn't settled. Of the 22 atoms over 5.1 Å away, it moves 1 by more than the 0.5 Å that is allowed. The largest such move is Ni's 0.64 Å, so the supercell may be too small for it, or the crystal unstable. The crystal itself has a lower form, into which the defect lets it relax. With both atoms back on their own sites, the supercell of 72 atoms relaxes to 8 meV per atom under the crystal, or 0.57 eV in all. There Ni has moved furthest, by 0.50 Å, and to within 0.1 Å the space group is Cm. In a metal, so small a gain may come from the sampling of k-points. In a supercell of 72 atoms that repeats every 9.8 Å, the calculation gave 1.86 eV for the exchange of Ni2–W2 (2.74 Å). The swap is set against the supercell relaxed without it, which lies 0.57 eV under the undistorted crystal. A lone swap's energy in this crystal may be very different, so nothing here counts as a value. A learned potential (PET-OMat) gave DFT its first guess."]}, "run_times": {"this_property": ["The learned potential PET-OMat, relaxations of a supercell with an antisite pair (72 atoms, 4 defect positions): 58 s on 16 vCPUs (AMD EPYC).", "r²SCAN relaxation in a fixed cell, 5 runs (72 atoms, 18 k-points): from 69 s to 96 s (both of those: 8 steps) on 16 vCPUs (AMD EPYC), summing to 6.6 min.", "r²SCAN single point, 12 runs: from 43 s (12 atoms, 864 k-points) to 4.0 min (72 atoms, 144 k-points) on 16 vCPUs (AMD EPYC), summing to 24 min.", "r²SCAN single point (12 atoms, 108 k-points): 11 s on 4 vCPUs (AMD EPYC).", "Together these used 8.4 vCPU-hours.", "Its runs, timed or not, include those on the perfect crystal."]}}